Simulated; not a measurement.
{"material": "amorphous SiO₂/largely crystalline HfO₂ with an oxide layer of 50% Po and 50% Ta", "family": "dipole layers between amorphous silica and largely crystalline hafnia", "design": {"dopant": "Po", "codopant": "Ta", "share": 50}, "added_cations_1e14_per_cm2": {"Po": 3.63, "Ta": 3.63}, "method": "Learned potentials made this structure. NEP89 quenched the two films, and PET-MAD relaxed them, and then, with every mass set to 25 u, melted the middle of the stack at 5000 K, held it at 3200 K for 4.5 ps, cooled it to 1400 K in 9 ps and then to 100 K, and relaxed it. r²SCAN at 500 eV (PAW, Γ point, dipole correction) then relaxed it for up to 12 steps, towards 0.12 eV/Å. Atoms tagged 0 stayed where the potentials put them, and those tagged 2 moved as one body. The undoped stacks' and crystalline oxides' values were calculated beforehand in the DFT code, with the same PAW files. A threshold shift is the vacuum step of a blank, which is the same stack with a layer of HfO₂, less this stack's.", "check_against_measurements": "This method missed its check: for six elements, differences between mean shifts were 0.32 V off, where 0.25 was allowed and predicting no change gives 0.44. That supports a large change's direction, and not its size. The other quantities are unchecked. No measured shift was compared for Po.", "limits": "There is no silicon channel, gate metal or fixed charge, and the layer was put at the interface by hand. The potentials have no explicit long-range electrostatics. PET-MAD's energies favour large dipoles more than r²SCAN's do, so it probably exaggerates differences between layers. The slab's free faces can set its gap. The melt's height is fixed by an assumed volume for each oxide, which the added thickness mostly repeats.", "note": "This is one small glass. Its step scatters from glass to glass by 0.6 to 1.2 V, depending on the layer, so only the mean of many is a prediction. A state's shares are as the DFT code divides it among the atoms, and another division would give other shares.", "zero_of_the_shifts": "The blank only adds HfO₂ to HfO₂, which should shift nothing, yet its vacuum step lies 0.26 ± 0.05 V from that of the stack with no layer, for an unknown cause. So the zero of these shifts is unsure by about that much, and those from the blank were mostly more negative than the measured ones.", "threshold_shift_of_all_cells_V": {"mean": -0.796, "standard_error": 0.076, "cells": 125, "mean_from_the_stack_with_no_layer": -0.512}, "r2SCAN": {"vacuum_step_hafnia_less_silica_eV": -1.97, "slab_gap_eV": 3.159, "highest_filled_state_shares": {"O": 0.92, "Si": 0.01, "Hf": 0.04, "Ta": 0.01, "Po": 0.03}, "lowest_empty_state_shares": {"O": 0.45, "Si": 0.0, "Hf": 0.03, "Ta": 0.03, "Po": 0.49}, "threshold_shift_V": 0.382, "largest_force_left_eV_per_angstrom": 0.07, "dopants": {"Po": {"effective_coordination_number": 4.12, "oxygen_bond_angstrom": 2.117, "share_of_its_oxygens_on_Si": 0.44, "share_of_its_oxygens_on_Hf": 0.44}, "Ta": {"effective_coordination_number": 5.13, "oxygen_bond_angstrom": 1.944, "share_of_its_oxygens_on_Si": 0.2, "share_of_its_oxygens_on_Hf": 0.65}}, "Si_O_Si_bridges": 40, "oxygens_on_one_Si": 16, "O_O_bonds": 0}, "structure_from_the_learned_potentials": {"cell_angstrom": [10.5, 10.5, 29.0], "elements": "O Si O O Si O O O O O O O Si Si O O Si Si O O Si O O O O O O Si Si O Si Si O Si Si Si O Si O O O Si Si O O O O O Si Si O O Si Si O O O O O O Si O O O O Si O O O O Si O O O O Hf O O Hf O O O O O O O Hf O O O O O O Hf O O O O Hf O O O Hf Hf O O Hf Hf O O O O O O O O Hf O Hf O Hf Hf O Hf O Hf O Hf O Hf Hf O Hf O O Hf O Hf Hf O O Hf O Hf O O Ta O Po O O O O O O O O O Po O O O O O Po Po Ta O Ta Ta", "tags": "11101010001001110000010010011111101100010101111100010010000101001011001012222211221111222121212211221211112221111112122212222121211121212221121111111111111111111111111111", "positions_angstrom": [[1.769, 2.957, 9.29], [9.06, 7.619, 14.062], [10.349, 1.847, 10.608], [10.174, 3.996, 5.011], [4.476, 4.318, 11.741], [6.128, 1.006, 5.488], [6.03, 1.049, 10.246], [4.032, 7.667, 8.112], [0.287, 7.834, 7.326], [8.171, 8.088, 7.676], [4.696, 2.764, 12.135], [9.475, 1.37, 5.402], [5.433, 10.312, 6.383], [3.265, 3.523, 9.112], [9.595, 8.59, 9.734], [8.825, 10.485, 11.401], [9.619, 8.668, 8.076], [2.504, 10.096, 6.644], [2.319, 4.42, 5.389], [2.261, 8.677, 5.842], [0.765, 8.012, 5.782], [6.834, 7.008, 9.696], [1.303, 0.606, 6.271], [10.314, 9.224, 5.171], [5.978, 7.576, 12.048], [5.412, 8.695, 6.065], [7.575, 3.194, 5.312], [0.836, 4.96, 12.774], [1.719, 7.757, 11.555], [3.987, 5.158, 13.047], [6.7, 6.44, 11.179], [8.775, 1.47, 10.744], [10.129, 4.279, 9.66], [4.936, 7.294, 6.808], [4.597, 5.591, 14.522], [0.627, 3.229, 10.384], [6.409, 2.52, 7.615], [6.594, 1.3, 8.676], [6.242, 6.45, 7.255], [4.154, 2.173, 9.102], [8.523, 5.543, 8.234], [9.566, 9.052, 11.337], [10.264, 0.127, 6.055], [8.132, 1.421, 9.238], [1.296, 3.753, 11.762], [0.636, 8.966, 11.739], [8.147, 5.886, 11.673], [4.371, 0.972, 16.039], [9.132, 2.937, 5.719], [0.816, 5.0, 5.643], [6.099, 10.469, 7.866], [2.207, 7.767, 9.993], [6.217, 2.586, 5.99], [9.75, 4.507, 8.108], [10.488, 3.786, 16.838], [9.269, 3.171, 7.323], [0.504, 5.069, 7.241], [4.152, 6.164, 5.931], [0.719, 6.55, 5.078], [4.227, 9.445, 10.201], [3.755, 4.588, 6.162], [1.477, 4.887, 14.253], [2.544, 9.824, 8.236], [3.454, 4.271, 7.726], [8.783, 8.266, 12.575], [7.463, 6.754, 8.248], [3.64, 5.14, 15.737], [3.592, 4.484, 10.385], [3.888, 0.28, 6.242], [4.923, 3.544, 5.663], [3.271, 8.662, 9.155], [9.679, 10.195, 7.518], [9.397, 0.125, 20.288], [2.884, 2.479, 21.969], [0.158, 2.471, 22.164], [4.288, 7.721, 22.46], [2.916, 0.722, 23.92], [8.168, 0.723, 23.921], [4.717, 8.491, 13.181], [4.069, 7.535, 20.176], [0.152, 5.968, 22.168], [8.162, 4.222, 23.935], [9.294, 4.106, 20.302], [4.708, 0.074, 13.092], [6.845, 0.996, 19.648], [6.91, 4.755, 19.959], [9.535, 4.218, 22.46], [2.912, 4.22, 23.93], [0.478, 0.716, 23.979], [1.633, 3.982, 20.422], [2.876, 5.965, 21.972], [5.977, 4.829, 14.802], [8.126, 5.966, 21.974], [8.663, 6.115, 19.643], [8.135, 2.482, 21.974], [0.159, 9.466, 22.161], [9.343, 2.256, 18.612], [2.273, 2.79, 15.856], [1.626, 2.47, 23.552], [8.165, 7.719, 23.925], [0.681, 9.243, 17.488], [5.724, 7.726, 23.989], [7.937, 9.96, 16.501], [0.367, 3.686, 18.899], [5.721, 5.929, 17.566], [6.462, 9.563, 17.984], [4.288, 4.222, 22.459], [6.877, 2.474, 23.556], [5.405, 9.47, 22.168], [0.155, 7.337, 14.161], [8.879, 9.364, 18.24], [1.57, 7.978, 19.754], [9.452, 7.922, 20.322], [4.106, 4.609, 20.258], [2.983, 8.085, 12.492], [0.474, 7.719, 23.984], [5.504, 6.089, 19.472], [5.728, 0.722, 23.982], [9.54, 7.717, 22.457], [5.721, 4.222, 23.988], [7.612, 9.508, 19.792], [4.294, 0.724, 22.456], [2.913, 7.719, 23.927], [6.872, 5.971, 23.56], [5.409, 2.474, 22.167], [7.68, 2.896, 19.693], [5.402, 5.974, 22.173], [3.098, 9.441, 19.845], [2.883, 9.469, 21.971], [2.127, 5.911, 19.875], [7.263, 5.362, 16.387], [4.824, 2.626, 18.584], [1.625, 9.466, 23.552], [6.938, 7.495, 19.885], [8.135, 9.469, 21.972], [3.274, 2.693, 19.81], [0.471, 4.218, 23.986], [9.545, 0.718, 22.454], [6.875, 9.471, 23.554], [4.069, 0.746, 20.358], [6.556, 9.871, 14.864], [1.621, 5.966, 23.556], [1.435, 0.014, 19.829], [5.418, 0.836, 18.035], [1.094, 6.299, 11.898], [5.89, 5.012, 11.306], [0.087, 9.316, 19.351], [8.067, 2.526, 11.765], [7.884, 4.282, 12.962], [2.077, 9.343, 15.184], [7.536, 3.67, 17.701], [9.15, 8.719, 15.368], [9.829, 4.512, 13.143], [3.617, 10.23, 18.031], [4.745, 7.2, 14.627], [9.365, 0.898, 16.107], [8.08, 6.444, 14.595], [1.368, 6.625, 16.41], [5.744, 1.188, 14.494], [1.862, 2.157, 18.466], [6.941, 1.328, 16.643], [2.266, 4.816, 18.098], [0.2, 5.767, 19.214], [8.25, 3.696, 15.273], [2.266, 0.913, 16.658], [4.136, 1.008, 10.855], [1.89, 4.703, 16.114], [8.451, 6.276, 17.716], [0.758, 8.259, 15.785], [8.886, 2.632, 16.673]]}, "structure_after_r2SCAN": {"cell_angstrom": [10.5, 10.5, 29.0], "elements": "O Si O O Si O O O O O O O Si Si O O Si Si O O Si O O O O O O Si Si O Si Si O Si Si Si O Si O O O Si Si O O O O O Si Si O O Si Si O O O O O O Si O O O O Si O O O O Si O O O O Hf O O Hf O O O O O O O Hf O O O O O O Hf O O O O Hf O O O Hf Hf O O Hf Hf O O O O O O O O Hf O Hf O Hf Hf O Hf O Hf O Hf O Hf Hf O Hf O O Hf O Hf Hf O O Hf O Hf O O Ta O Po O O O O O O O O O Po O O O O O Po Po Ta O Ta Ta", "tags": "11101010001001110000010010011111101100010101111100010010000101001011001012222211221111222121212211221211112221111112122212222121211121212221121111111111111111111111111111", "positions_angstrom": [[1.742, 2.833, 9.098], [9.19, 7.405, 13.876], [10.392, 1.682, 10.48], [10.174, 3.996, 5.011], [4.553, 4.179, 11.63], [6.128, 1.006, 5.488], [6.027, 1.064, 10.237], [4.032, 7.667, 8.112], [0.287, 7.834, 7.326], [8.171, 8.088, 7.676], [4.794, 2.658, 12.128], [9.475, 1.37, 5.402], [5.433, 10.312, 6.383], [3.262, 3.353, 8.992], [9.651, 8.51, 9.705], [8.864, 10.367, 11.359], [9.619, 8.668, 8.076], [2.504, 10.096, 6.644], [2.319, 4.42, 5.389], [2.261, 8.677, 5.842], [0.765, 8.012, 5.782], [6.791, 7.051, 9.668], [1.303, 0.606, 6.271], [10.314, 9.224, 5.171], [5.976, 7.407, 12.062], [5.412, 8.695, 6.065], [7.575, 3.194, 5.312], [0.905, 4.813, 12.536], [1.745, 7.63, 11.448], [4.034, 5.11, 12.85], [6.708, 6.355, 11.096], [8.82, 1.336, 10.678], [10.123, 4.179, 9.645], [4.936, 7.294, 6.808], [4.678, 5.442, 14.323], [0.644, 3.073, 10.237], [6.409, 2.52, 7.615], [6.594, 1.3, 8.676], [6.242, 6.45, 7.255], [4.101, 1.978, 8.943], [8.523, 5.543, 8.234], [9.622, 8.949, 11.282], [10.264, 0.127, 6.055], [8.14, 1.348, 9.199], [1.367, 3.553, 11.602], [0.684, 8.847, 11.72], [8.178, 5.825, 11.494], [4.524, 0.829, 15.678], [9.132, 2.937, 5.719], [0.816, 5.0, 5.643], [6.099, 10.469, 7.866], [2.189, 7.74, 9.896], [6.217, 2.586, 5.99], [9.75, 4.507, 8.108], [10.603, 3.574, 16.454], [9.269, 3.171, 7.323], [0.504, 5.069, 7.241], [4.152, 6.164, 5.931], [0.719, 6.55, 5.078], [4.213, 9.412, 10.199], [3.755, 4.588, 6.162], [1.61, 4.74, 13.982], [2.544, 9.824, 8.236], [3.454, 4.271, 7.726], [8.833, 8.118, 12.459], [7.463, 6.754, 8.248], [3.816, 4.742, 15.486], [3.621, 4.221, 10.315], [3.888, 0.28, 6.242], [4.923, 3.544, 5.663], [3.264, 8.655, 9.122], [9.679, 10.195, 7.518], [9.563, -0.071, 19.882], [3.062, 2.261, 21.533], [0.336, 2.252, 21.727], [4.466, 7.502, 22.023], [3.094, 0.504, 23.484], [8.345, 0.504, 23.484], [4.71, 8.36, 13.146], [4.234, 7.331, 19.77], [0.33, 5.749, 21.732], [8.34, 4.003, 23.498], [9.447, 3.886, 19.89], [4.73, -0.047, 12.856], [7.0, 0.776, 19.256], [7.065, 4.531, 19.571], [9.712, 3.999, 22.023], [3.09, 4.001, 23.493], [0.655, 0.498, 23.542], [1.768, 3.761, 20.041], [3.053, 5.747, 21.536], [6.104, 4.719, 14.456], [8.303, 5.747, 21.537], [8.816, 5.891, 19.251], [8.312, 2.263, 21.537], [0.336, 9.247, 21.724], [9.475, 2.022, 18.215], [2.314, 2.486, 15.398], [1.803, 2.252, 23.115], [8.342, 7.5, 23.488], [0.881, 9.07, 17.107], [5.901, 7.507, 23.553], [8.065, 9.74, 16.133], [0.51, 3.444, 18.515], [5.829, 5.73, 17.218], [6.596, 9.334, 17.612], [4.466, 4.003, 22.022], [7.054, 2.255, 23.12], [5.582, 9.252, 21.731], [0.284, 7.075, 13.908], [9.04, 9.182, 17.847], [1.72, 7.762, 19.35], [9.609, 7.716, 19.898], [4.26, 4.385, 19.844], [3.019, 7.895, 12.39], [0.651, 7.5, 23.548], [5.656, 5.873, 19.12], [5.906, 0.503, 23.545], [9.718, 7.498, 22.02], [5.898, 4.003, 23.552], [7.769, 9.283, 19.396], [4.471, 0.505, 22.019], [3.09, 7.5, 23.49], [7.05, 5.752, 23.123], [5.587, 2.256, 21.73], [7.827, 2.667, 19.314], [5.579, 5.755, 21.736], [3.251, 9.21, 19.419], [3.06, 9.251, 21.534], [2.248, 5.688, 19.48], [7.367, 5.128, 16.095], [4.954, 2.415, 18.156], [1.802, 9.248, 23.115], [7.106, 7.278, 19.494], [8.312, 9.25, 21.536], [3.412, 2.487, 19.375], [0.648, 3.999, 23.549], [9.722, 0.5, 22.018], [7.052, 9.252, 23.117], [4.247, 0.517, 19.902], [6.628, 9.655, 14.525], [1.798, 5.747, 23.119], [1.606, -0.202, 19.43], [5.547, 0.615, 17.668], [1.153, 6.137, 11.644], [5.936, 4.896, 11.132], [0.242, 9.115, 18.964], [8.138, 2.356, 11.734], [7.959, 4.195, 12.756], [2.308, 9.162, 14.848], [7.662, 3.436, 17.339], [9.355, 8.496, 15.14], [9.899, 4.428, 12.91], [3.744, 10.01, 17.598], [4.723, 7.038, 14.581], [9.509, 0.674, 15.704], [8.205, 6.245, 14.402], [1.67, 6.432, 16.11], [5.884, 1.01, 14.161], [1.989, 1.916, 18.057], [7.103, 1.116, 16.287], [2.394, 4.522, 17.746], [0.346, 5.542, 18.806], [8.317, 3.449, 14.911], [2.388, 0.613, 16.26], [4.124, 0.938, 10.774], [2.037, 4.363, 15.777], [8.589, 6.076, 17.341], [1.007, 8.002, 15.461], [9.014, 2.39, 16.292]]}, "run_times": ["melt and quench of 2 cells with the learned potential PET-MAD, 64 runs (170 atoms): 2,126 to 9,686 s each on 4 vCPUs (AMD EPYC, Intel Xeon).", "r²SCAN relaxation, 126 runs (170 atoms): 477 to 2,727 s each on 16 vCPUs (AMD EPYC, Intel Xeon).", "HSE06 single point, 4 runs (170 atoms): 732 to 1,342 s each on 16 vCPUs (AMD EPYC, Intel Xeon)."]}